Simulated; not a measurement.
{"series": "Permittivity and gap: perovskite LaAlO₃, as a (001) film under biaxial strain", "what_changes": "the strain", "about": "These values are gathered from the members' own records, and the series may have further members that aren't given here. A pair of members is compared in the methods that have both. The methods disagree on it if two put it in opposite orders, each by more than any stated margin, and it's otherwise too close to tell if one is within that margin. Signs are counted likewise. A percentage is null where the mean size is within the margin. Agreement between methods doesn't show that they're right.", "quantities": [{"quantity": "1000 over the static permittivity normal to the film", "methods_and_checks": ["DFT in VASP at 0 K, in small ordered cells, from structures that the learned potential PET-MAD proposed. Each functional has its own relaxations. A ferroelectric cell's permittivity is that of one frozen domain. So a dopant or strain that makes it more polar can lower it here, and yet raise it at room temperature, by bringing the Curie point nearer. No such permittivity has a check against measurements. Of the checks against measurements that bear on such cells, r²SCAN+rVV10 passed 2 and missed 1, as the members' records say."], "members": [{"member": "−3%", "r²SCAN+rVV10": 33.1, "PBEsol": 33.1, "LDA": 35.7}, {"member": "−2%", "r²SCAN+rVV10": 35.2, "PBEsol": 35.1, "LDA": 37.6}, {"member": "−1%", "r²SCAN+rVV10": 36.8, "PBEsol": 36.6, "LDA": 38.8}, {"member": "0%", "note": "Its own record lists a doubt.", "r²SCAN+rVV10": 38.0, "PBEsol": 37.0, "LDA": 39.2}, {"member": "+1%", "r²SCAN+rVV10": 40.2, "PBEsol": 39.4, "LDA": 41.3}, {"member": "+2%", "r²SCAN+rVV10": 41.6, "PBEsol": 40.5, "LDA": 42.5}, {"member": "+3%", "r²SCAN+rVV10": 42.5, "PBEsol": 41.1, "LDA": 43.2}], "agreement": {"margin": 0.5, "all methods": {"on_each_member's_sign": {"agree": 7, "disagree": 0}, "on_each_pair's_order": {"agree": 20, "disagree": 0, "too_close_to_tell": 1}}, "PBEsol against r²SCAN+rVV10": {"on_each_member's_sign": {"agree": 7, "disagree": 0}, "on_each_pair's_order": {"agree": 20, "disagree": 0, "too_close_to_tell": 1}, "mean_difference": -0.657, "mean_absolute_difference_as_percent_of_the_mean_size": 1.7, "mean_absolute_difference_in_changes_between_members_as_percent_of_their_mean_size": 15.8}, "LDA against r²SCAN+rVV10": {"on_each_member's_sign": {"agree": 7, "disagree": 0}, "on_each_pair's_order": {"agree": 20, "disagree": 0, "too_close_to_tell": 1}, "mean_difference": 1.56, "mean_absolute_difference_as_percent_of_the_mean_size": 4.1, "mean_absolute_difference_in_changes_between_members_as_percent_of_their_mean_size": 21.6}}}, {"quantity": "1000 over the mean static permittivity", "methods_and_checks": ["DFT in VASP at 0 K, in small ordered cells, from structures that the learned potential PET-MAD proposed. Each functional has its own relaxations. A ferroelectric cell's permittivity is that of one frozen domain. So a dopant or strain that makes it more polar can lower it here, and yet raise it at room temperature, by bringing the Curie point nearer. No such permittivity has a check against measurements. Of the checks against measurements that bear on such cells, r²SCAN+rVV10 passed 2 and missed 1, as the members' records say."], "members": [{"member": "−3%", "r²SCAN+rVV10": 43.3, "PBEsol": 42.1, "LDA": 45.0}, {"member": "−2%", "r²SCAN+rVV10": 42.0, "PBEsol": 40.8, "LDA": 43.5}, {"member": "−1%", "r²SCAN+rVV10": 40.0, "PBEsol": 38.7, "LDA": 41.2}, {"member": "0%", "note": "Its own record lists a doubt.", "r²SCAN+rVV10": 38.0, "PBEsol": 37.2, "LDA": 39.2}, {"member": "+1%", "r²SCAN+rVV10": 36.5, "PBEsol": 35.6, "LDA": 37.7}, {"member": "+2%", "r²SCAN+rVV10": 34.2, "PBEsol": 33.2, "LDA": 35.5}, {"member": "+3%", "r²SCAN+rVV10": 31.2, "PBEsol": 30.2, "LDA": 32.7}], "agreement": {"margin": 0.5, "all methods": {"on_each_member's_sign": {"agree": 7, "disagree": 0}, "on_each_pair's_order": {"agree": 21, "disagree": 0}}, "PBEsol against r²SCAN+rVV10": {"on_each_member's_sign": {"agree": 7, "disagree": 0}, "on_each_pair's_order": {"agree": 21, "disagree": 0}, "mean_difference": -1.06, "mean_absolute_difference_as_percent_of_the_mean_size": 2.8, "mean_absolute_difference_in_changes_between_members_as_percent_of_their_mean_size": 4.2}, "LDA against r²SCAN+rVV10": {"on_each_member's_sign": {"agree": 7, "disagree": 0}, "on_each_pair's_order": {"agree": 21, "disagree": 0}, "mean_difference": 1.37, "mean_absolute_difference_as_percent_of_the_mean_size": 3.6, "mean_absolute_difference_in_changes_between_members_as_percent_of_their_mean_size": 4.3}}}, {"quantity": "the permittivity between fields of ±1 MV/cm normal to the film", "methods_and_checks": ["DFT in VASP at 0 K, in small ordered cells, from structures that the learned potential PET-MAD proposed. Each functional has its own relaxations. For such cells it has no check against measurements."], "members": [{"member": "−3%", "r²SCAN+rVV10": 30.2, "PBEsol": 30.2, "LDA": 28.1}, {"member": "−2%", "r²SCAN+rVV10": 28.5, "PBEsol": 28.5, "LDA": 26.7}, {"member": "−1%", "r²SCAN+rVV10": 27.2, "PBEsol": 27.4, "LDA": 25.8}, {"member": "0%", "note": "Its own record lists a doubt.", "r²SCAN+rVV10": 26.3, "PBEsol": 27.0, "LDA": 25.6}, {"member": "+1%", "r²SCAN+rVV10": 24.9, "PBEsol": 25.4, "LDA": 24.2}, {"member": "+2%", "r²SCAN+rVV10": 24.1, "PBEsol": 24.7, "LDA": 23.6}, {"member": "+3%", "r²SCAN+rVV10": 23.5, "PBEsol": 24.3, "LDA": 23.2}], "agreement": {"margin": 0.8, "all methods": {"on_each_member's_sign": {"agree": 7, "disagree": 0}, "on_each_pair's_order": {"agree": 18, "disagree": 0, "too_close_to_tell": 3}}, "PBEsol against r²SCAN+rVV10": {"on_each_member's_sign": {"agree": 7, "disagree": 0}, "on_each_pair's_order": {"agree": 18, "disagree": 0, "too_close_to_tell": 3}, "mean_difference": 0.4, "mean_absolute_difference_as_percent_of_the_mean_size": 1.5, "mean_absolute_difference_in_changes_between_members_as_percent_of_their_mean_size": 13.5}, "LDA against r²SCAN+rVV10": {"on_each_member's_sign": {"agree": 7, "disagree": 0}, "on_each_pair's_order": {"agree": 18, "disagree": 0, "too_close_to_tell": 3}, "mean_difference": -1.07, "mean_absolute_difference_as_percent_of_the_mean_size": 4.1, "mean_absolute_difference_in_changes_between_members_as_percent_of_their_mean_size": 27.9}}}, {"quantity": "the gap, in eV", "methods_and_checks": ["DFT in VASP at 0 K, in small ordered cells, from structures that the learned potential PET-MAD proposed. Each functional has its own relaxations, but for the hybrids and any G₀W₀, which are on the r²SCAN+rVV10 structures. Of the checks against measurements that bear on such cells, HSE06 passed 1 and missed none, as the members' records say."], "members": [{"member": "−3%", "r²SCAN+rVV10": 3.45, "PBEsol": 2.96, "LDA": 2.96, "HSE06": 4.4, "dielectric-dependent hybrid": 4.78}, {"member": "−2%", "r²SCAN+rVV10": 3.66, "PBEsol": 3.15, "LDA": 3.16, "HSE06": 4.6, "dielectric-dependent hybrid": 4.99}, {"member": "−1%", "r²SCAN+rVV10": 3.86, "PBEsol": 3.35, "LDA": 3.36, "HSE06": 4.81, "dielectric-dependent hybrid": 5.19}, {"member": "0%", "note": "Its own record lists a doubt.", "r²SCAN+rVV10": 4.31, "PBEsol": 3.76, "LDA": 3.75, "HSE06": 5.29, "dielectric-dependent hybrid": 5.66}, {"member": "+1%", "r²SCAN+rVV10": 4.06, "PBEsol": 3.62, "LDA": 3.61, "HSE06": 5.02, "dielectric-dependent hybrid": 5.4}, {"member": "+2%", "r²SCAN+rVV10": 3.94, "PBEsol": 3.51, "LDA": 3.5, "HSE06": 4.9, "dielectric-dependent hybrid": 5.29}, {"member": "+3%", "r²SCAN+rVV10": 3.84, "PBEsol": 3.42, "LDA": 3.41, "HSE06": 4.8, "dielectric-dependent hybrid": 5.18}], "agreement": {"margin": 0.02, "all methods": {"on_each_member's_sign": {"agree": 7, "disagree": 0}, "on_each_pair's_order": {"agree": 20, "disagree": 0, "too_close_to_tell": 1}}, "PBEsol against r²SCAN+rVV10": {"on_each_member's_sign": {"agree": 7, "disagree": 0}, "on_each_pair's_order": {"agree": 20, "disagree": 0, "too_close_to_tell": 1}, "mean_difference": -0.479, "mean_absolute_difference_as_percent_of_the_mean_size": 12.4, "mean_absolute_difference_in_changes_between_members_as_percent_of_their_mean_size": 17.8}, "LDA against r²SCAN+rVV10": {"on_each_member's_sign": {"agree": 7, "disagree": 0}, "on_each_pair's_order": {"agree": 20, "disagree": 0, "too_close_to_tell": 1}, "mean_difference": -0.481, "mean_absolute_difference_as_percent_of_the_mean_size": 12.4, "mean_absolute_difference_in_changes_between_members_as_percent_of_their_mean_size": 16.1}, "HSE06 against r²SCAN+rVV10": {"on_each_member's_sign": {"agree": 7, "disagree": 0}, "on_each_pair's_order": {"agree": 20, "disagree": 0, "too_close_to_tell": 1}, "mean_difference": 0.957, "mean_absolute_difference_as_percent_of_the_mean_size": 24.7, "mean_absolute_difference_in_changes_between_members_as_percent_of_their_mean_size": 4.3}, "dielectric-dependent hybrid against r²SCAN+rVV10": {"on_each_member's_sign": {"agree": 7, "disagree": 0}, "on_each_pair's_order": {"agree": 20, "disagree": 0, "too_close_to_tell": 1}, "mean_difference": 1.34, "mean_absolute_difference_as_percent_of_the_mean_size": 34.6, "mean_absolute_difference_in_changes_between_members_as_percent_of_their_mean_size": 3.2}}}]}